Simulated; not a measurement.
{"formula": "Ba2PtAl", "space_group": "R3m", "property": "magnetic ground state among collinear orders", "method": {"name": "r²SCAN+rVV10", "program": "dft", "known_error": "On metals with no moment on V to Ni or in an f shell in our tests, it told rightly whether a magnet has a net moment or is an antiferromagnet in 4 of 7, gave moments to 7 of 18 that have no magnetic order, and made weak magnets' moments several times too large. Its competing phases and elements may have used any of our builds. Put on one zero, their energies agreed within 0.13 meV per atom in nine of ten, but about one magnetic run in fifty ended in another state."}, "notes": ["The moments are spins alone, and a site's is that within a sphere whose radius is about 0.4 of its atom's shortest bond.", "A label such as Ba1 counts that element's sites, in the structure's order."], "caution": "Some of these results are doubtful; see the notes after them.", "structure": {"cell": {"a": 4.425, "c": 26.37}, "sites": [["Ba", "3a", 0, 0, 0], ["Ba", "3a", 0, 0, 0.1713], ["Pt", "3a", 0, 0, 0.4191], ["Al", "3a", 0, 0, 0.7523]], "relaxed_in": "r²SCAN+rVV10", "starting_structure": "a calculated one from the Alexandria database"}, "values": {"magnetic_order": "antiferromagnetic", "kind_of_order_is_decided_in_this_method": true, "net_moment_μB_per_formula_unit": 0.0, "site_moments_μB": {"Ba1": [0.01, -0.01], "Ba2": [0.01, -0.01], "Pt": [0.02, -0.02], "Al": [0.03, -0.03]}, "list_of_orders": [{"order": "spins opposed in 2/3 of the Ba1–Ba1 pairs at 4.42 Å and all of the Ba1–Ba2 pairs at 4.53 Å", "energy_meV_per_magnetic_atom": -22}, {"order": "the ground state's order (spins opposed in 1/3 of the Ba2–Pt pairs at 3.41 Å)", "energy_meV_per_magnetic_atom": -20}, {"order": "parallel spins", "energy_meV_per_magnetic_atom": 0}]}, "ground_state": {"method": "r²SCAN+rVV10", "program": "dft", "energy_above_hull_meV_per_atom": 50}, "notes_on_the_results": {"notes": ["By their coarse meshes of k-points, the list's energies can be several meV off.", "Spins are opposed in 2/3 of the Pt–Pt pairs at 4.43 Å. Each spin is spread over several atoms or lies between them. The spin density's absolute value adds up to 0.85 μB per formula unit, and the moments within atomic spheres, without their signs, to 0.08. The state that counts as parallel spins has a net moment of 0.72 μB per formula unit, though part of that state's own spin density is opposed, so that its absolute value adds up to 0.95. DFT often gives a metal weak moments that the real one lacks, so this one's may not be real.", "This is the lowest state found from 13 collinear starts. The list's distances and energies, per Pt, are from rougher runs with fewer k-points, on the structure relaxed from parallel spins. With the two compared states relaxed and with the full k-points, this state lies 26 meV per Pt below parallel spins. Most of the moment lies outside the spheres of the atoms that count as magnetic, so these energies aren't couplings between those atoms' spins. The list leaves out the starts that lost their opposed spins, or that were compared only on other k-points, and some higher states. With the full k-points, the start that is lowest in the list ends 3.0 meV per Pt above this order, before either is relaxed.", "In its magnetic order, a distortion strains the crystal by up to 1.8% and shifts atoms by up to 0.03 Å, which is averaged out in the structure that is given.", "Its bands and formation energy have no values with spin–orbit coupling, since the run with it ended with other moments than the run without, which may or may not be the coupling's doing."]}}